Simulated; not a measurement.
{"formula": "SiC", "space_group": "P6_3mc", "property": "point defect", "of": {"defect": "Ga on Si's site", "site": ["Si", "2b", "1/3", "2/3", 0.2501]}, "method": {"name": "DD-RSH-CAM supercell at one k-point, with the atoms relaxed from where r²SCAN left them after a search in PBEsol, and corrected for its size, with r²SCAN's changes of energy in a larger supercell of 184 atoms", "program": "VASP 6.6.1, with our DFT code for the band gap and the permittivities, and pydefect 0.10.1 for the correction", "known_error": "Four deep acceptors' levels were 0.4 to 1.2 eV deeper than measured; those tests had no larger supercell and no relaxation in the hybrid. This method failed a later check on impurities of many sorts, though it would have passed without the cases in Ge. It missed 6 of 24 measured levels, and we allowed at most a fifth. With each missed one put at a band edge, it was off by 19% of the gap on average, and a guess of mid-gap by 28%. That leaves out 82 more, which it hadn't settled or hadn't been run for. Of the 17 in hosts other than Ge it missed 3, and was off by 14%, against that guess's 25%."}, "notes": ["An element's sites are numbered in the order in which the structure lists them.", "The remaining notes are on the crystal's structure and ground state.", "A crystal with this formula and space group has been made, but this one began from another, predicted structure, and needn't have the same arrangement of atoms.", "The gap in r²SCAN is typically 20 to 30% too narrow, by our tests."], "caution": "Some of these results are doubtful; see the notes after them.", "values": {"stable_charges": null, "transition_levels": null}, "structure": {"cell": {"a": 3.078, "c": 10.076}, "sites": [["Si", "2a", 0, 0, 0], ["Si", "2b", "1/3", "2/3", 0.2501], ["C", "2a", 0, 0, 0.1874], ["C", "2b", "1/3", "2/3", 0.4381]], "relaxed_in": "r²SCAN", "starting_structure": "a calculated one from the Alexandria database"}, "ground_state": {"method": "r²SCAN", "program": "our DFT code", "energy_above_hull_meV_per_atom": 0, "magnetic_order": "none"}, "notes_on_the_results": {"notes": ["Charges from +1 to −1 were calculated, in a supercell of 96 atoms whose images lie 10.1 Å apart. There, at one mean-value k-point, away from Γ, VASP relaxed 16 defect structures with PBEsol, and then, with r²SCAN, the best at each charge that the defect held. A relaxation stops, often at its first step in the second functional, once it is predicted to gain under 4 meV more in the first or 8 meV in the second, and that gain is counted. One that runs out of steps may have up to 50 meV left. The size correction (after Kumagai and Oba) uses a static permittivity of 9.8 to 10.4 by axis. Each of two sites of Si had its own search through the charges. The numbers here are for the site Si2, on which the defect costs least in r²SCAN, to within 0.05 eV, at a charge of 0.", "VASP then relaxed the perfect cell and two of the defect's structures in DD-RSH-CAM, on the same lattice. The perfect cell's atoms hardly moved. The valence-band top is the perfect cell's highest level, moved by r²SCAN's step from its k-point to the true top, and the gap of 3.4 eV is DD-RSH-CAM's by our DFT code. DD-RSH-CAM's share of exact exchange falls from 100% at short range to 15% at long range, which is the inverse of the crystal's electronic permittivity, and is half way between at 0.3 Å.", "With r²SCAN, VASP also relaxed the states that are stable or nearly so in a larger supercell, of 184 atoms whose images lie 13.0 Å apart, and corrected them likewise. That changed their energies by +0.01 eV at 0 and −0.01 eV at −1. DD-RSH-CAM wasn't run in that cell, and its energies at those charges are given the same changes.", "Its levels in DD-RSH-CAM aren't settled, since at a charge of 0 a carrier has a wide orbital, which in so small a cell gains up to 0.3 eV too much by exchange with itself.", "Counting from the valence-band top, the study from r²SCAN's energies, in HSE06's gap of 3.1 eV, has (0/−1) at 0.37 eV. That puts (0/−1) 2.77 eV below HSE06's conduction-band bottom. That study's energy at a charge of 0 isn't plain r²SCAN's, whose self-interaction tends to spread a carrier. The trapped hole's energy is taken from its orbital, as calculated in the same structure without that carrier.", "These further numbers aren't settled. By DD-RSH-CAM's own states, at 0 and −1, (0/−1) lies 0.51 eV above the valence-band top. The energy of so spread a hole depends on the cell. At its one k-point, the perfect crystal's highest filled level lies 0.13 eV below the valence-band top, and the hole gains up to 0.27 eV by exchange with itself.", "The remaining notes are on the crystal's structure and ground state.", "Another structure of this formula is level with the crystal within the error of its estimate. The estimate rests on a stored DFT result in VASP's r²SCAN, shifted by a fit to the scale of our DFT code's r²SCAN. Only the shift depends on a structure that a learned potential relaxed."]}, "run_times": {"this_property": ["Our DFT code, r²SCAN DFPT permittivity and Born charges with their ground state (8 atoms, 192 k-points, 192-point k-mesh for the density and further k-points of its own for the field's response): 10 s on 4 vCPUs (AMD EPYC).", "Our DFT code, RPA@r²SCAN dielectric matrix at one q-point with its ground state (8 atoms, 9 k-points, 742 empty bands, 150 eV screening cutoff): 9 s on 4 vCPUs (AMD EPYC).", "Our DFT code, DD-RSH-CAM single point (8 atoms, 192 k-points): 10 s on 16 vCPUs (AMD EPYC).", "Our DFT code, DD-RSH-CAM's screened stand-in single point with band energies (8 atoms, 192 k-points, bands at 2 k-points): 21 s on 16 vCPUs (AMD EPYC).", "Our DFT code, r²SCAN single point (8 atoms, 192 k-points): 10 s on 4 vCPUs (Intel Xeon).", "Our DFT code, HSE06 single point with band energies (8 atoms, 192 k-points, bands at 2 k-points): 10 s on 16 vCPUs (Intel Xeon).", "Our DFT code, r²SCAN single point with band energies (8 atoms, 300 k-points, bands at 4 k-points): 7 s on 4 vCPUs (Intel Xeon).", "Our DFT code, r²SCAN DFPT Γ-point phonons, permittivity and Born charges with their ground state (8 atoms, 192 k-points, 192-point k-mesh for the density and further k-points of its own for the field's response): 13 s on 16 vCPUs (Intel Xeon).", "pydefect, finite-size charge corrections, 23 runs: 2 to 3 s each on 4 vCPUs (AMD EPYC), summing to 48 s.", "Its runs, timed or not, include those on the perfect crystal, and the semilocal search for the defect's structures."]}}